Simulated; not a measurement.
{"formula": "Sn2TeS3", "space_group": "C2/m", "property": "point defect", "of": {"defect": "interstitial S"}, "method": {"name": "HSE06 supercell at one k-point, with the atoms held where r²SCAN+rVV10 left them after a search in PBEsol, and corrected for its size", "program": "VASP 6.6.1, with our DFT code for the band gap and the permittivities, and pydefect 0.10.1 for the correction"}, "notes": ["Charges from 0 to −2 were calculated, in a supercell of 48 atoms whose images lie 11.8 Å apart. There, at one mean-value k-point, away from Γ, VASP relaxed nine defect structures with PBEsol, and then, with r²SCAN+rVV10, the best at each charge that the defect held. A relaxation stops, often at its first step in the second functional, once it is predicted to gain under 4 meV more in the first or 8 meV in the second, and that gain is counted. One that runs out of steps may have up to 50 meV left. The size correction (after Kumagai and Oba) uses a static permittivity of 8 to 20 by axis.", "VASP then ran HSE06 on one of the defect's structures and on the perfect cell, with the atoms held. Those are the states that were stable in r²SCAN or might become so, and the hybrid hasn't tested any other charge. The valence-band top is the perfect cell's highest level, moved by r²SCAN's step from its k-point to the true top, and the gap of 1.1 eV is HSE06's by our DFT code. These values leave out spin–orbit coupling, which hardly changes the ground state's gap.", "Only its likeliest places were calculated, so a lower one may have been missed. Only the nearest neighbours are listed, so longer bonds may be left out.", "The remaining notes are on the crystal's structure and ground state.", "Without spin–orbit coupling, a narrow gap in r²SCAN+rVV10 of a compound of Sb, Te, Hg or Tl can be too wide as well as too narrow."], "caution": "The crystal's structure or ground state is in some doubt; see the notes after the results.", "values": {"host_band_gap_eV": 1.06, "stable_charges": [0], "further_charges_may_be_stable": true, "transition_levels": []}, "structure": {"cell": {"a": 12.514, "b": 7.539, "c": 9.026, "beta": 133.59}, "sites": [["Sn", "4g", 0, 0.2456, 0], ["Sn", "4i", 0.2509, 0, 0.4963], ["Te", "4i", 0.4339, 0, 0.1658], ["S", "4i", 0.0287, 0, 0.8306], ["S", "8j", 0.2196, 0.2469, 0.6673]], "relaxed_in": "r²SCAN+rVV10", "starting_structure": "a calculated one from the Open Quantum Materials Database"}, "ground_state": {"method": "r²SCAN+rVV10", "program": "our DFT code", "energy_above_hull_meV_per_atom": 40, "magnetic_order": "none"}, "notes_on_the_results": {"notes": ["The defect is neutral at every Fermi level, with no level found in the gap. No positive state was found to be stable in the gap. No negative state was found to be stable in the gap.", "Counting from the valence-band top, the study from r²SCAN+rVV10's energies, in the same gap, has no level in the gap.", "At a charge of 0, it has 1 S at 1.97 Å, and one S atom has moved 0.9 Å away from it.", "No run was made at a positive charge, since the search stops where PBEsol shows no level of the defect's own for more holes, so such a state isn't ruled out.", "The remaining notes are on the crystal's structure and ground state.", "The crystal's relaxation moved far from the starting structure.", "The crystal's relaxation began in space group P-1 with 12 atoms in the primitive cell, and ended within 0.03 Å of the higher symmetry of space group C2/m."], "on_the_method": {"known_error": "This sort of defect wasn't checked systematically, but donors' levels deeper than 0.1 eV were 0.3 eV from measured ones on average, and anion vacancies' 0.5 eV."}}, "run_times": {"this_property": ["Our DFT code, r²SCAN single point (12 atoms, 36 k-points): 10 s on 4 vCPUs (AMD EPYC).", "Our DFT code, r²SCAN single point (12 atoms, 5×5×5 k-mesh): 8 s on 16 vCPUs (AMD EPYC).", "Our DFT code, r²SCAN single point with band energies, 2 runs (12 atoms, 80 k-points): 12 s (bands at 53 k-points) and 18 s (bands at 247 k-points) on 16 vCPUs (AMD EPYC).", "Our DFT code, r²SCAN single point with band energies (12 atoms, 4×4×4 k-mesh, bands at 4 k-points): 14 s on 4 vCPUs (AMD EPYC).", "Our DFT code, HSE06 single point with band energies (12 atoms, 4×4×4 k-mesh, bands at 4 k-points): 2.6 min on 32 vCPUs (Intel Xeon).", "Our DFT code, r²SCAN DFPT Γ-point phonons, permittivity and Born charges with their ground state (12 atoms, 80 k-points, further k-points of its own for the field's response): 73 s on 16 vCPUs (AMD EPYC).", "pydefect, finite-size charge corrections, 5 runs: 2 s each on 4 vCPUs (Intel Xeon), summing to 10 s.", "Its runs, timed or not, include those on the perfect crystal, and the semilocal search for the defect's structures."]}}